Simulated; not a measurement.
{"formula": "KSnVCl6", "space_group": "P312", "property": "electric field gradients and quadrupole couplings", "method": {"name": "r²SCAN+U+rVV10 (U = 1 eV on V)", "program": "dft", "known_error": "In our tests on 74 crystals, none a known magnet or with a U, 83 quadrupole couplings lay typically 10% from the measured ones, but small ones can be far off, and in four salts with nearly degenerate d orbitals Fe's Mössbauer splittings were mostly 1.6 to 3 times too large."}, "notes": ["The gradients are for atoms at rest. Vzz is the tensor's principal value of largest size. A coupling is the size of eQVzz/h, for the isotope's tabulated quadrupole moment Q (Stone, IAEA, INDC(NDS)-0833, 2021).", "Spin–orbit coupling is left out, which can move the gradients at and beside Sn. In our tests it moved some heavy elements' by next to nothing, and Bi's in Bi₂Se₃ by over half.", "The gradients are those of the magnetic state, whose order, uneven filling of the orbitals or slight distortion can give a site a gradient or an asymmetry that the structure's symmetry forbids. Where it makes a site's atoms differ, the largest is given. An NQR line leaves out the hyperfine field of that order, which would split it.", "The remaining notes are on the crystal's structure and ground state.", "In our tests on five chlorides and bromides, the gap in r²SCAN with a U was up to 1.5 eV too narrow.", "r²SCAN+U+rVV10 can choose the wrong magnetic order, or give one to a crystal that really has none."], "caution": "The crystal's structure or ground state is in some doubt; see the notes after the results.", "values": {"sites": {"K": {"Vzz_1e21_V_per_m2": -0.3, "asymmetry": 0.0, "isotope": "39K", "quadrupole_coupling_size_MHz": 0.433, "highest_NQR_line_MHz": 0.216}, "Sn": {"Vzz_1e21_V_per_m2": 3.62, "asymmetry": 0.0}, "V": {"Vzz_1e21_V_per_m2": 6.88, "asymmetry": 0.0, "isotope": "51V", "quadrupole_coupling_size_MHz": 8.65, "highest_NQR_line_MHz": 1.85}, "Cl": {"Vzz_1e21_V_per_m2": -8.1, "asymmetry": 0.72, "Vzz_axis": "at 89° to its shortest bond (to V)", "isotope": "35Cl", "quadrupole_coupling_size_MHz": 16.0, "highest_NQR_line_MHz": 8.67}}}, "structure": {"cell": {"a": 6.876, "c": 6.323}, "sites": [["K", "1a", 0, 0, 0], ["Sn", "1d", "1/3", "2/3", 0.5], ["V", "1f", "2/3", "1/3", 0.5], ["Cl", "6l", 0.3874, 0.0443, 0.7209]], "relaxed_in": "r²SCAN+U+rVV10 (U = 1 eV on V)", "starting_structure": "a calculated one from the Alexandria database"}, "ground_state": {"method": "r²SCAN+U+rVV10", "program": "dft", "energy_above_hull_meV_per_atom": 69, "magnetic_order": "ferromagnetic", "kind_of_order_is_decided_in_this_method": false}, "notes_on_the_results": {"notes": ["By Löwdin's projections, Cl's p orbital along the axis of Vzz holds 1.94 electrons, and the two across it 1.79 each on average. These counts move charge from anions to cations, so they compare only between sites with like neighbours, and to about 0.03 electron. In our tests an imbalance of under 0.2 electron followed the gradient poorly.", "The remaining notes are on the crystal's structure and ground state.", "The magnetic order is undecided, since the lowest states are too close to rank with confidence.", "The gap depends on the order: in r²SCAN+U+rVV10 and on the same k-points, another state, with opposed spins and no net moment, has a gap that is 0.07 eV wider.", "The electrons with a U may settle in several states, and this is the lowest that a search found in this cell."]}, "run_times": {"this_property": ["r²SCAN+U+rVV10 single point with electric field gradients (9 atoms, 150 k-points, spin-polarised): 1.9 min on 4 vCPUs (Intel Xeon).", "r²SCAN+U+rVV10 single point (9 atoms, 150 k-points, spin-polarised): 2.5 min on 4 vCPUs (Intel Xeon).", "Together these used 17 vCPU-minutes."]}}